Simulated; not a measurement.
{"formula": "SrAuScSe3", "space_group": "Cmcm", "property": "effective masses", "method": {"name": "r²SCAN without spin–orbit coupling or phonons, as the bare bands' conductivity masses, averaged over each edge's carriers at 300 K", "program": "The DFT code and BoltzTraP2 26.3.1", "known_error": "In our tests against HSE06 with spin–orbit coupling, r²SCAN's mean masses were 8% off for the electrons of 12 semiconductors and 13% off for the holes of nine, which were mostly too light."}, "notes": ["A carrier's mass is the harmonic mean over directions.", "The distance to the next band is the least at one k-point, among the states within 0.1 eV of the edge.", "Spin–orbit coupling on its heavy atoms can change the masses markedly.", "Coordinates of k are in the reciprocal axes of the conventional cell.", "The remaining notes are on the crystal's structure and ground state.", "The gap in r²SCAN is typically 20 to 30% too narrow, by our tests."], "values": {"electron_mass_mₑ": 1.1, "electron_masses_by_direction_mₑ": {"along a": 0.48, "along b": 2.4, "along c": 2.9}, "electron_density_of_states_mass_mₑ": 1.3, "effective_density_of_conduction_states_at_300_K_per_cm3": 3.7e+19, "conduction_bottom_at": "zone-boundary point k = (0, 1, 0)", "distance_to_the_next_conduction_band_eV": 0.0, "hole_mass_mₑ": 0.69, "hole_masses_by_direction_mₑ": {"along a": 0.32, "along c": 1.0, "along b": 4.2}, "hole_density_of_states_mass_mₑ": 0.98, "effective_density_of_valence_states_at_300_K_per_cm3": 2.4e+19, "valence_top_at": "Γ", "distance_to_the_next_valence_band_eV": 0.03}, "structure": {"cell": {"a": 4.047, "b": 13.608, "c": 10.474}, "sites": [["Sr", "4c", 0, 0.2427, 0.25], ["Au", "4c", 0, 0.5415, 0.25], ["Sc", "4a", 0, 0, 0], ["Se", "4c", 0, 0.9155, 0.25], ["Se", "8f", 0, 0.3633, 0.5421]], "relaxed_in": "r²SCAN", "starting_structure": "a calculated one from the Open Quantum Materials Database"}, "ground_state": {"method": "r²SCAN", "program": "dft", "energy_above_hull_meV_per_atom": 109, "magnetic_order": "none"}, "run_times": {"this_property": ["r²SCAN single point with band energies (12 atoms, 48 k-points, bands at 48 k-points): 13 s on 4 vCPUs (AMD EPYC).", "r²SCAN single point with band energies, 5 runs (12 atoms, 48 k-points): from 20 s (bands at 320 k-points) to 32 s (bands at 249 k-points) on 16 vCPUs (Intel Xeon), summing to 1.9 min.", "BoltzTraP2, band interpolation and Boltzmann transport (12 atoms, 5 bands, 723 irreducible k-points): 19 s on 4 vCPUs (AMD EPYC).", "Together these used 33 vCPU-minutes."]}}